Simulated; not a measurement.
{"material": "amorphous As₁₄Se₈₆", "family": "infrared chalcogenide glasses", "design": {"base": "Se", "second": "As", "second_percent": 14, "third": null, "third_percent": 0, "fourth": null, "fourth_percent": 0}, "nominal_atomic_percent": {"As": 14.0, "Se": 86.0}, "method": "One cell of this glass, which learned potentials quenched from the melt and DFT then relaxed. One cell's values scatter about the glass's. The melts were cooled under a load, which was chosen to bring six trial glasses near their measured densities. So fast a quench leaves more disorder than a real glass has, and the composition may really crystallise or unmix. VASP then calculated the cells in r²SCAN+rVV10 at one k-point, without spin. A cell counts as relaxed if no force is over 0.15 eV/Å. A learned potential proposes how the ions follow a strain or a field, and directions in which it slides are pinned. That can leave one cell's modulus a fifth too high. The moduli are Voigt's averages, an upper bound. Neighbours are counted within 0.4 Å of the sum of their covalent radii but not across four-membered rings, and their means are over the atoms. The mean bond length averages each kind of bond's median. The formation energy is from the elements' crystals and molecules, whose runs had their own cutoff and k-meshes, with no correction. The electrons' responses are plain r²SCAN's. The spectrum is of independent electrons on a finer mesh, with the empty bands raised by HSE06's shift. Tauc's line is fitted where α is 100,000 to 400,000 per cm. The index is at 1550 nm, from that spectrum alone. The index leaves out the defects' absorption, below the Tauc gap or under 0.25 eV in r²SCAN. A nearly gapless cell's index can be a fifth from the others'.", "check_against_measurements": {"summary": "Against measurements on chalcogenide films and glasses, this method's mean error, and its root-mean-square error in a change, were: density 3% low and 4% (32 cases, and 1 with no value); Young's modulus 14% low and 20% (32 cases); index 7% high and 11% (18 cases); dielectric constant κ 4% high and 24% (8 cases, and 2 with no value); Tauc gap 22% low and 29% (27 cases). Over amorphous materials of all sorts, they were 1% high and 2% for 50 bond lengths, and 1% high and 13% for 53 coordination numbers. Between like materials the Tauc gap did no better than predicting no change. There were too few cases to judge dielectric constant κ. No formation energy or thermal conductivity was compared.", "properties": {"density": {"bar": "met", "least_change_taken_as_resolved": "10%"}, "Young's modulus": {"bar": "missed, with an error in a change of 20%, against a bar of 13% and 44% for predicting no change", "least_change_taken_as_resolved": "22%"}, "refractive index": {"bar": "missed, with an error in a change of 11%, against a bar of 3.5% and 22% for predicting no change", "least_change_taken_as_resolved": "13%"}, "mean bond length": {"bar": "missed, with an error in a change of 2.7% among films, against a bar of 2% and 22% for predicting no change", "least_change_taken_as_resolved": "4%"}, "mean coordination number": {"bar": "missed, with an error in a change of 13% (15% among films), against a bar of 10% and 69% for predicting no change", "least_change_taken_as_resolved": "17%"}}, "failed": {"Tauc gap, between like materials": "an error in a change of 29%, against a bar of 9% and 24% for predicting no change"}}, "atoms_in_the_cell": {"As": 14, "Se": 86}, "density_g_per_cm3": 4.271, "youngs_modulus_gpa": 11.678, "mean_coordination": 2.14, "mean_bond_length_angstrom": 2.382, "formation_energy_ev_per_atom": 0.051, "refractive_index": 2.737, "tauc_gap_ev": 1.412, "bulk_modulus_gpa": 9.86, "shear_modulus_gpa": 4.483, "hse06_gap_between_levels_at_gamma_ev": 1.58, "failures": ["It gave no response to a field. The electrons didn't reach self-consistency."], "structure_from_the_learned_potential": {"cubic_cell_side_angstrom": 14.453, "positions_angstrom": {"As": [[2.9, 5.225, 3.415], [0.041, 6.191, 1.776], [0.582, 11.433, 13.582], [7.171, 11.097, 12.882], [2.41, 9.903, 10.727], [6.152, 8.046, 1.063], [14.219, 0.888, 14.277], [2.178, 3.424, 9.116], [4.981, 1.539, 6.335], [8.006, 4.84, 0.66], [6.876, 2.938, 3.457], [0.015, 3.095, 11.589], [10.499, 10.258, 11.181], [11.978, 5.397, 10.912]], "Se": [[8.62, 13.577, 0.745], [4.383, 6.933, 13.027], [11.293, 3.076, 11.268], [9.763, 12.956, 2.644], [6.169, 0.776, 12.833], [11.35, 7.061, 4.379], [12.04, 4.789, 4.036], [8.155, 7.193, 0.048], [5.852, 4.868, 1.678], [9.347, 6.769, 5.581], [2.989, 5.466, 14.187], [13.256, 8.237, 2.011], [9.318, 10.074, 13.259], [7.523, 14.134, 8.617], [6.454, 10.461, 0.694], [10.354, 6.511, 12.285], [8.627, 2.748, 6.305], [5.321, 10.129, 8.414], [5.828, 9.492, 11.604], [8.692, 11.149, 9.907], [14.321, 0.711, 11.887], [6.505, 13.991, 1.746], [9.179, 13.592, 10.209], [13.752, 9.693, 6.105], [2.397, 12.119, 9.756], [0.158, 0.222, 4.145], [7.73, 6.213, 3.952], [6.833, 8.28, 8.227], [4.868, 0.839, 10.88], [0.803, 6.321, 13.891], [1.613, 9.879, 0.638], [4.185, 6.517, 10.682], [11.766, 1.26, 6.161], [9.003, 10.678, 2.931], [3.547, 11.824, 2.901], [2.815, 7.573, 6.463], [11.298, 1.366, 2.979], [3.832, 10.82, 12.398], [11.586, 12.14, 7.445], [8.087, 2.084, 12.41], [13.223, 8.946, 8.235], [5.587, 13.406, 9.664], [6.286, 1.855, 1.381], [14.022, 4.405, 5.247], [10.039, 2.614, 9.308], [1.748, 7.276, 3.063], [12.68, 13.859, 3.202], [12.889, 11.135, 0.208], [4.644, 2.811, 4.319], [5.035, 10.39, 6.101], [2.536, 1.076, 8.726], [10.722, 10.254, 4.43], [11.847, 7.948, 13.376], [6.759, 8.322, 3.419], [10.671, 5.953, 8.97], [7.44, 4.302, 12.792], [3.127, 14.39, 0.315], [6.161, 12.317, 5.431], [7.151, 4.472, 7.066], [8.017, 8.437, 10.208], [1.093, 3.597, 3.663], [14.193, 3.265, 9.213], [1.351, 11.076, 2.635], [2.495, 1.672, 6.451], [11.176, 7.555, 1.21], [7.568, 1.026, 5.054], [10.791, 14.294, 7.92], [11.177, 3.973, 7.77], [13.005, 2.97, 0.164], [1.778, 6.924, 8.476], [5.018, 4.375, 10.175], [0.742, 12.342, 8.1], [3.496, 14.137, 2.715], [13.912, 6.7, 8.211], [13.98, 0.626, 6.439], [3.814, 5.619, 5.626], [11.015, 1.832, 0.712], [11.74, 12.903, 13.664], [4.258, 13.763, 5.711], [7.23, 4.577, 9.416], [1.338, 10.862, 6.384], [0.292, 9.761, 11.883], [2.433, 3.314, 11.495], [1.899, 1.912, 0.368], [9.896, 10.74, 6.612], [11.79, 12.343, 11.401]]}}, "structure_relaxed_by_dft": {"cubic_cell_side_angstrom": 14.499, "positions_angstrom": {"As": [[2.847, 4.937, 3.309], [0.095, 6.185, 1.542], [0.305, 11.479, 13.882], [7.324, 11.174, 12.948], [2.386, 9.991, 11.142], [6.202, 8.295, 1.027], [14.038, 0.977, 14.387], [2.059, 3.383, 8.814], [5.798, 1.431, 6.491], [7.811, 4.821, 0.706], [6.564, 3.134, 3.352], [14.488, 2.81, 11.425], [10.597, 10.251, 11.143], [11.992, 5.173, 11.136]], "Se": [[8.363, 13.742, 0.916], [4.437, 6.757, 12.96], [11.347, 2.804, 11.056], [9.48, 13.23, 2.865], [6.09, 0.76, 12.827], [11.496, 7.44, 4.26], [11.956, 5.097, 4.133], [8.202, 7.177, 0.334], [5.702, 4.974, 1.894], [9.484, 7.507, 5.505], [3.058, 5.153, 13.986], [13.509, 8.358, 1.63], [9.36, 9.898, 13.162], [7.395, 13.889, 8.467], [6.971, 10.576, 0.828], [10.25, 6.213, 12.415], [8.887, 2.981, 6.086], [5.24, 9.808, 8.239], [5.849, 9.537, 11.909], [8.695, 10.896, 9.811], [14.326, 0.488, 12.052], [6.166, 14.11, 1.826], [9.212, 13.687, 10.06], [14.124, 9.887, 6.645], [2.274, 12.327, 10.578], [0.06, 14.402, 3.671], [7.736, 6.664, 4.154], [7.045, 8.234, 7.925], [4.833, 0.636, 10.85], [0.824, 5.796, 13.685], [1.609, 10.059, 0.859], [4.309, 6.453, 10.613], [12.207, 1.287, 6.186], [9.625, 10.795, 3.01], [3.448, 12.05, 3.119], [2.462, 7.76, 5.815], [11.321, 1.665, 3.031], [3.922, 10.558, 12.93], [11.764, 12.076, 7.897], [7.897, 2.23, 12.449], [13.591, 8.837, 8.629], [5.608, 13.189, 9.769], [5.862, 1.906, 1.405], [13.981, 4.738, 5.274], [10.105, 2.714, 9.048], [2.061, 7.077, 2.531], [12.363, 14.003, 3.068], [12.597, 11.03, 0.269], [4.624, 2.81, 4.749], [4.889, 10.398, 6.023], [2.905, 1.212, 8.008], [11.364, 10.778, 4.521], [11.802, 7.742, 13.295], [6.427, 8.487, 3.487], [10.923, 6.011, 9.129], [7.017, 4.353, 12.948], [2.827, 0.006, 0.32], [6.263, 12.192, 5.358], [7.409, 4.551, 6.986], [8.166, 8.45, 9.936], [0.748, 3.677, 3.608], [14.239, 2.703, 9.047], [1.378, 10.989, 2.992], [1.771, 1.582, 6.013], [11.35, 7.55, 1.165], [7.748, 1.036, 5.12], [10.831, 14.201, 8.3], [11.369, 4.207, 7.725], [12.79, 3.07, 14.462], [2.406, 7.579, 8.136], [5.08, 4.29, 9.996], [0.542, 12.556, 9.016], [3.235, 14.344, 2.69], [0.259, 6.758, 8.596], [14.162, 0.183, 6.132], [3.667, 5.731, 5.423], [10.823, 2.043, 0.761], [11.547, 12.91, 13.78], [4.662, 13.886, 5.822], [7.359, 4.151, 9.363], [1.398, 11.419, 7.138], [0.341, 9.627, 12.332], [2.397, 3.197, 11.155], [1.685, 2.036, 0.349], [10.26, 10.77, 6.666], [11.717, 12.456, 11.499]]}}, "run_times": ["melt and quench on a learned NEP in LAMMPS, and an anneal on PET-MAD-S 1.6, 6 runs (100 atoms): 725 to 1,108 s each on 4 vCPUs (AMD EPYC, Intel Xeon).", "r²SCAN+rVV10 relaxation in VASP, 6 runs (100 atoms): 564 to 3,057 s each on 16 vCPUs (AMD EPYC, Intel Xeon).", "r²SCAN response to a field in VASP, 3 runs (100 atoms): 1,364 to 3,310 s each on 16 vCPUs (AMD EPYC, Intel Xeon).", "r²SCAN+rVV10 force constants in VASP, 3 runs (100 atoms): 422 to 781 s each on 16 vCPUs (AMD EPYC, Intel Xeon).", "r²SCAN+rVV10 elastic constants in VASP, 5 runs (100 atoms): 684 to 1,525 s each on 16 vCPUs (AMD EPYC, Intel Xeon).", "HSE06 levels in VASP, 4 runs (100 atoms): 198 to 472 s each on 16 vCPUs (AMD EPYC, Intel Xeon).", "r²SCAN optical spectrum in VASP, 4 runs (100 atoms): 577 to 844 s each on 16 vCPUs (AMD EPYC, Intel Xeon).", "r²SCAN response to a field in VASP, with no result: 3,125 s on 16 vCPUs (Intel Xeon).", "r²SCAN+rVV10 elastic constants in VASP, with no result: 1,231 s on 16 vCPUs (AMD EPYC)."]}